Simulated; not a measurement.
{"formula": "La4Mg3Co2", "space_group": "P2/m", "property": "magnetic ground state among collinear orders", "method": {"name": "r²SCAN", "program": "dft", "known_error": "On metals of V to Ni other than oxides and halides in our tests, it told rightly whether a magnet has a net moment or is an antiferromagnet in 82 of 96, made strong magnets' net moments 14% too large on average, and gave moments to 13 of 22 that have no magnetic order. Its competing phases and elements may have used one too. Put on one zero, their energies agreed within 0.13 meV per atom in nine of ten, but about one magnetic run in fifty ended in another state."}, "notes": ["The moments are spins alone, and a site's is that within a sphere whose radius is about 0.4 of its atom's shortest bond.", "A label such as La1 counts that element's sites, in the structure's order.", "r²SCAN puts the magnetic metals Cr, Fe and Co too low in energy beside many of their compounds, so one that has been made can seem unstable, most of all where that element is among its competing phases.", "Plain r²SCAN's moments in the antiferromagnetic metals that we tested were about right where the measured ones are large, but 1 to 2 μB too high where those are about 2 μB or less. Plain r²SCAN also gives moments, small or large, to many metals that have no magnetic order."], "caution": "Some of these results are doubtful; see the notes after them.", "structure": {"cell": {"a": 7.987, "b": 3.795, "c": 8.663, "beta": 110.04}, "sites": [["La", "2m", 0.0961, 0, 0.7192], ["La", "2m", 0.3952, 0, 0.1815], ["Mg", "1b", 0, 0.5, 0], ["Mg", "2n", 0.2998, 0.5, 0.4979], ["Co", "2n", 0.3527, 0.5, 0.902]], "relaxed_in": "r²SCAN", "starting_structure": "a calculated one, made by putting other elements into a structure from the Materials Project or the Crystallography Open Database and relaxing it with the learned potential PET-OMat"}, "values": {"magnetic_order": "antiferromagnetic", "kind_of_order_is_decided_in_this_method": false, "net_moment_μB_per_formula_unit": 0.0, "site_moments_μB": {"La1": [0.1, -0.1], "La2": [0.13, -0.13], "Co": [1.31, -1.31]}, "list_of_orders": [{"order": "the ground state's order (spins opposed in none of the Co–Co pairs at 2.38 Å, none at 3.79 Å, all at 6.42 Å and none at 7.30 Å)", "energy_meV_per_magnetic_atom": -4.6}, {"order": "spins opposed in none of the Co–Co pairs at 2.38 Å, none at 3.79 Å, all at 6.42 Å and all at 7.30 Å", "energy_meV_per_magnetic_atom": -1.5}, {"order": "parallel spins", "energy_meV_per_magnetic_atom": 0}, {"order": "spins opposed in none of the Co–Co pairs at 2.38 Å, none at 3.79 Å, none at 6.42 Å and all at 7.30 Å", "energy_meV_per_magnetic_atom": 2.2}, {"order": "spins opposed in all of the Co–Co pairs at 2.38 Å, none at 3.79 Å, none at 6.42 Å and none at 7.30 Å", "energy_meV_per_magnetic_atom": 92}]}, "ground_state": {"method": "r²SCAN", "program": "dft", "energy_above_hull_meV_per_atom": 55}, "notes_on_the_results": {"notes": ["By their coarse meshes of k-points, the list's energies can be several meV off.", "The magnetic order is undecided, since the lowest states are too close to rank with confidence. One of them has a net moment of 1.2 μB per formula unit, and the values are for another. Spins are parallel out to 4.48 Å, and opposed in all of the Co–Co pairs at 6.42 Å and in none at 7.30 Å. The spins form (101) layers 2.4 Å apart, two up and two down.", "This is the lowest state found from 18 collinear starts. The list's distances and energies, per Co, are from rougher runs with fewer k-points, on the structure relaxed from parallel spins. With the full k-points, and relaxed only where that promised a gain, this state lies 3.9 meV per Co below parallel spins. Relaxing this order promised next to no gain, so its structure is the one to which the parallel start relaxed. The list leaves out further states, from +33 up."]}}